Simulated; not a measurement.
{"formula": "CuAu4Zn2Sn", "space_group": "R-3m", "property": "Mössbauer parameters", "of": {"nucleus": "197Au"}, "method": {"name": "r²SCAN", "program": "dft", "known_error": "Those of linear gold(I) were 11 to 38% too small, and those of square-planar gold(III) up to 1.9 mm/s off, most of all where the measured one is near zero."}, "notes": ["Spin–orbit coupling is left out, which can move the gradients at and beside Au and Sn. In our tests it moved some heavy elements' by next to nothing, and Bi's in Bi₂Se₃ by over half.", "The line was fitted to shifts from −1.47 to +2.45 mm/s, so one outside that range may be further off."], "structure": {"cell": {"a": 4.373, "c": 25.041}, "sites": [["Cu", "3a", 0, 0, 0], ["Au", "6c", 0, 0, 0.109], ["Au", "6c", 0, 0, 0.3722], ["Zn", "6c", 0, 0, 0.2648], ["Sn", "3b", 0, 0, 0.5]], "relaxed_in": "r²SCAN", "starting_structure": "a calculated one from the Alexandria database"}, "values": {"sites": {"Au1": {"isomer_shift_mm_per_s": null, "quadrupole_splitting_mm_per_s": 0.01, "Vzz_1e21_V_per_m2": 0.137, "asymmetry": 0, "Vzz_axis": "along c (towards a neighbouring Cu)"}, "Au2": {"isomer_shift_mm_per_s": null, "quadrupole_splitting_mm_per_s": 0.99, "Vzz_1e21_V_per_m2": 9.32, "asymmetry": 0, "Vzz_axis": "along c (towards a neighbouring Zn)"}}}, "ground_state": {"method": "r²SCAN", "program": "dft", "energy_above_hull_meV_per_atom": 75, "magnetic_order": "none"}, "notes_on_the_results": {"notes": ["The parameters are for atoms at rest. Velocities are for the γ ray of 77.3 keV. The splitting has the sign of eQVzz, for the ground level's tabulated quadrupole moment Q of +547 mb (Stone, IAEA, INDC(NDS)-0833, 2021). A site's number counts its element's sites in the structure's order.", "At Au1 the isomer shift comes out as +2.93 mm/s.", "At Au2 the isomer shift comes out as +1.92 mm/s.", "By Löwdin's projections in the DFT code, Au1's d orbitals hold 9.73 electrons, and dxy + dx²−y² − (dxz + dyz)/2 − dz² is −0.02, with z along the axis of Vzz; Au2's d orbitals hold 9.78 electrons, and dxy + dx²−y² − (dxz + dyz)/2 − dz² is 0.00, with z along the axis of Vzz. These counts move charge from anions to cations, so they compare only between sites with like neighbours, and to about 0.03 electron. A positive imbalance makes Vzz more positive, but uneven p orbitals, which aren't counted, often outweigh it.", "The isomer shift is against a source in Pt, from the density at the nucleus by a straight line that is fitted to the measured shifts of 12 sites. It misses those by nearly a fifth of their range, so the shift isn't given as a value."]}, "run_times": {"this_property": ["r²SCAN single point with electric field gradients (8 atoms, 3,200 k-points): 72 s on 4 vCPUs (Intel Xeon).", "r²SCAN single point with electric field gradients on a coarser k-mesh as a check (8 atoms, 1,350 k-points): 44 s on 4 vCPUs (Intel Xeon).", "r²SCAN single point (8 atoms, 722 k-points): 36 s on 4 vCPUs (AMD EPYC).", "Together these used 10 vCPU-minutes."]}}